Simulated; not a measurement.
{"formula": "NaSn2(PO4)3", "space_group": "R-3", "property": "band gap under pressure", "method": {"name": "r²SCAN, from cells of slightly less and more volume with the shape and atoms relaxed, at 0 K", "program": "dft", "known_error": "In our tests of r²SCAN on nine mostly stiff crystals without moments, the gap's dE/d ln V was on average 1.0 eV from the measured one and its dE/dP 7 meV per GPa, though a soft crystal's error per GPa can be many times that."}, "notes": ["The slopes leave out spin–orbit coupling, which can change them.", "The remaining notes are on the crystal's structure and ground state.", "The gap in r²SCAN is typically 20 to 30% too narrow, by our tests."], "caution": "Some of these results are doubtful; see the notes after them.", "values": {"gap_slope_with_pressure_meV_per_GPa": null, "gap_slope_with_log_volume_eV": null, "least_direct_gap_slope_with_log_volume_eV": null, "hydrostatic_bulk_modulus_GPa": null}, "structure": {"cell": {"a": 8.577, "c": 22.447}, "sites": [["Na", "3a", 0, 0, 0], ["Na", "3b", 0, 0, 0.5], ["Sn", "6c", 0, 0, 0.1451], ["Sn", "6c", 0, 0, 0.3531], ["P", "18f", 0.0011, 0.2928, 0.7498], ["O", "18f", 0.0037, 0.8032, 0.1925], ["O", "18f", 0.0131, 0.1872, 0.0862], ["O", "18f", 0.0488, 0.2179, 0.6953], ["O", "18f", 0.0569, 0.2049, 0.4113]], "relaxed_in": "r²SCAN", "starting_structure": "a calculated one from the Materials Project"}, "ground_state": {"method": "r²SCAN", "program": "dft", "energy_above_hull_meV_per_atom": 0, "band_gap_eV": 4.58, "band_gap_with_spin_orbit_eV": 4.59, "magnetic_order": "none"}, "notes_on_the_results": {"notes": ["Under pressure the structure rearranges, with atoms moving by up to 0.13 Å, so the numbers that follow may be far off, and don't count as results. With 2% less and more volume (steps of 0.02 in ln V), and the shape and atoms relaxed, the pressure changes by +1.11 and −1.17 GPa, which is a bulk modulus of 56.9 GPa. Each 1% of volume changes a by 0.53% and c by −0.06%. The r²SCAN gap changes by +167 meV when squeezed and by −386 meV when stretched. Those make no single slope. The squeezed side alone gives a dE/d ln V of −8.34 eV and the stretched side −19.28, and neither counts as a result. The least direct gap changes by +200 meV when squeezed and by −431 meV when stretched. Those make no single slope. The squeezed side alone gives a dE/d ln V of −10.02 eV and the stretched side −21.55, and neither counts as a result."]}, "run_times": {"this_property": ["r²SCAN relaxation in a fixed cell, 7 runs (36 atoms, 98 k-points): from 18 s (2 steps) to 36 s (5 steps) on 16 vCPUs (AMD EPYC), summing to 3.4 min.", "r²SCAN single point with band energies, 3 runs (36 atoms, 25 k-points): from 11 s to 18 s (both of those: bands at 32 k-points) on 16 vCPUs (AMD EPYC), summing to 43 s.", "Together these used 66 vCPU-minutes."]}}